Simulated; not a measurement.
{"formula": "RbHg2AlSe4", "space_group": "I222", "property": "effective masses", "method": {"name": "r²SCAN+rVV10 without spin–orbit coupling or phonons, as the bare bands' conductivity masses, averaged over each edge's carriers at 300 K", "program": "The DFT code and BoltzTraP2 26.3.1", "known_error": "In our tests against HSE06 with spin–orbit coupling, r²SCAN's mean masses were 8% off for the electrons of 12 semiconductors and 13% off for the holes of nine, which were mostly too light."}, "notes": ["A carrier's mass is the harmonic mean over directions.", "The distance to the next band is the least at one k-point, among the states within 0.1 eV of the edge.", "Spin–orbit coupling on its heavy atoms can change the masses markedly.", "Coordinates of k are in the reciprocal axes of the conventional cell.", "The remaining notes are on the crystal's structure and ground state.", "The gap in r²SCAN+rVV10 is typically 20 to 30% too narrow, by our tests."], "values": {"electron_mass_mₑ": 0.25, "electron_masses_by_direction_mₑ": {"along a": 0.17, "along b": 0.28, "along c": 0.4}, "electron_density_of_states_mass_mₑ": 0.26, "effective_density_of_conduction_states_at_300_K_per_cm3": 3.3e+18, "conduction_bottom_at": "Γ", "distance_to_the_next_conduction_band_eV": 2.67, "hole_mass_mₑ": 1.4, "hole_masses_by_direction_mₑ": {"along c": 1.3, "along b": 1.4, "along a": 1.8}, "hole_density_of_states_mass_mₑ": 1.3, "effective_density_of_valence_states_at_300_K_per_cm3": 3.7e+19, "valence_top_at": "zone-boundary point k = (0, 0, 1)", "distance_to_the_next_valence_band_eV": 0.22}, "structure": {"cell": {"a": 6.712, "b": 8.061, "c": 8.749}, "sites": [["Rb", "2a", 0, 0, 0], ["Hg", "4j", 0, 0.5, 0.1783], ["Al", "2c", 0, 0, 0.5], ["Se", "8k", 0.2011, 0.1807, 0.3454]], "relaxed_in": "r²SCAN+rVV10", "starting_structure": "a calculated one from the Alexandria database"}, "ground_state": {"method": "r²SCAN+rVV10", "program": "dft", "energy_above_hull_meV_per_atom": 23, "magnetic_order": "none"}, "run_times": {"this_property": ["r²SCAN+rVV10 single point with band energies (8 atoms, 45 k-points, bands at 46 k-points): 24 s on 4 vCPUs (Intel Xeon).", "r²SCAN+rVV10 single point with band energies, 5 runs (8 atoms, 45 k-points): from 14 s (bands at 84 k-points) to 39 s (bands at 320 k-points) on 16 vCPUs (Intel Xeon), summing to 2.2 min.", "BoltzTraP2, band interpolation and Boltzmann transport (8 atoms, 4 bands, 450 irreducible k-points): 21 s on 4 vCPUs (AMD EPYC).", "Together these used 38 vCPU-minutes."]}}